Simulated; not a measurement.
{"fragment": "Al(CH3)2", "formula": "AlC2H6", "covered_by": "I*, 8 in the cell, or 5.7 a nm²", "face": "Al₃Ta(110)", "about": "Part of a network of reactions for the thermal atomic layer deposition of Al3Ta on itself. The slab was cut from the crystal at rev-vdW-DF2's lattice (a = 3.846, c = 8.550 Å), and is 8.1 Å thick, with its lowest 57% of atoms held and Al outermost. In rev-vdW-DF2 it had the lowest surface energy of 23 endings of 9 low-index faces that aren't polar, each in its smallest cell, at chemical potentials midway between those of the film's equilibria with its two neighbouring solids. In rev-vdW-DF2's tests of this slab with Cl, CO and an adatom, a finer k-mesh than the energies' moved an energy of adsorption by up to 0.01 eV (0.7%), a wider cell (where the site was the same) by 0.01 eV (0.6%), and more held layers by 0.04 eV (2.3%), where the percentages are of those energies' mean size.", "method": "Plane-wave PAW DFT in our DFT code. rev-vdW-DF2 made the structures and vibrations, from starts that learned potentials proposed, and r²SCAN+rVV10, optB88-vdW and RPBE are single points on those structures. optB88-vdW is close kin to rev-vdW-DF2, so their agreement shows little. RPBE has no dispersion, so it binds large fragments too weakly, to the slab and to each other. A star marks what is adsorbed. Energies are electronic, with no zero-point energy unless they say so. PET-MAD ran with D3 dispersion. The slab is Al66Ta18, with its lowest 48 atoms held, in a cell of 1.40 nm² by 27.5 Å, with a dipole correction. Its k-mesh is 2×2 shifted for structures and 3×3 for energies, which are extrapolated from a Gaussian smearing of 0.2 eV. Each energy had a search for lower electronic states. rev-vdW-DF2's also tested for a magnet, and the other methods have spin only where it found one. In a bond or a structure the slab's atoms are marked (s) and the layer's (l), and z is from the slab's highest atom under the layer alone. Atoms count as bonded within 1.22 times the sum of their covalent radii plus 0.1 Å, and hollows of different stacking aren't told apart. Wavenumbers are with the slab held still, so by the reduced mass the stretch of a bond to one of its atoms is too low, by up to about half where that atom is much the lighter. The layer is held still too, so the stretch of a heavy atom's bond to one of its light atoms can be several times too low. The layer's copies are spectators, and whatever the equation names is added to them. Every structure has that same count, which stay whole on the slab but are arranged anew, and its energy is taken against the layer alone, as its own search arranged it, which needn't be the lowest way. What is added can squeeze the spectators into the rest of a small cell, which can cost more than on a wide face at this coverage. Only a metal atom that is added, bare or in a complex, may bond to spectators, and not if one of its ligands is their like. Any other bond to one counts as another species, and so as another step. Whether such a layer would form, or last at a process's temperature, isn't tested here.", "the_layer_alone_in_rev-vdW-DF2": {"copies_by_their_bonds": {"I to 2 Al": 4, "I to 2 Al and 1 Ta": 2, "I to 1 Al": 2}}, "known_errors": ["Against 9 binding energies of H, O and small molecules on Ru, Rh and Ir, derived from measurements, the mean absolute error was 0.33 eV (29% of the mean size) in rev-vdW-DF2, 0.49 (43%) in r²SCAN+rVV10, 0.33 (29%) in optB88-vdW and 0.29 (25%) in RPBE. In rev-vdW-DF2, all of them were too strong. RPBE's error is mostly that of NH₃ and two alkanes, which it binds too weakly or not at all. In rev-vdW-DF2, 7 differences between them of over 0.2 eV (0.61 on average) were 25% off, and 100% had the right sign. So rev-vdW-DF2 missed our pass mark (0.2 eV and 25%, with differences under 50% off and 85% right in sign). Trends between faces are barely tested. No measured case had a halogen, a precursor or a large ligand, or was on Mo or a compound.", "In all 26 whole reactions that were checked against tabulated enthalpies (of metal halides, carbonyls and RuO₄), all four methods put the way from the gaseous precursor to the film too far uphill, by a mean 1.6 to 1.9 eV a molecule (47% to 57% of the mean size). Their spread doesn't show this error, and how it's shared among the steps is unknown.", "That check is of clean faces. Among spectators only two values were checked, water's binding among O on Ru and CO's barrier to burning among O on Rh (with 0.44 of a layer, against the measured 0.5), and the mean absolute error was 0.18 eV (20% of the mean size) in rev-vdW-DF2, 0.33 (37%) in r²SCAN+rVV10, 0.18 (21%) in optB88-vdW and 0.27 (30%) in RPBE. These are too few for a pass.", "A lower arrangement may exist. A fragment that is no step's reactant has seldom had such a start.", "Of 161 random states and tops on covered faces, a search twice as long from another seed found one lower by over 0.1 eV for 29 (18%), by 1.12 eV at most, and only a higher one for 25. It found one for 1 of the 2 that had none.", "In 14 random cases with no spin in the narrower cells, VASP's r²SCAN+rVV10 gave the saddles' heights over their two ends within 0.008 eV of this program's on average (1.0% of their mean size), and 0.04 eV at worst."], "search": "The learned potential PET-MAD relaxed 68 starts, and then 32 changes to the lowest. Some were set aside, as a spectator rose out of contact with the slab (2 starts); one of the slab's atoms left its site (2 starts); it broke up (1 start). Another learned potential relaxed the lowest again. DFT relaxed 5 of the proposed structures.", "reaction": "Al(solid) + 2 CH4(g) → Al(CH3)2* + H2(g)", "its_energy_eV": {"covered": {"r²SCAN+rVV10": 0.43, "optB88-vdW": 0.05, "RPBE": 0.76, "signs": "agree"}, "clean": {"rev-vdW-DF2": 0.68, "r²SCAN+rVV10": 0.72, "optB88-vdW": 0.55, "RPBE": 1.28}}, "rise_from_the_clean_face_eV": {"rev-vdW-DF2": -0.34, "r²SCAN+rVV10": -0.29, "optB88-vdW": -0.51, "RPBE": -0.52, "range": "0.23 eV, 55% of their mean size (0.22 eV without RPBE)", "signs": "agree"}, "in_rev-vdW-DF2": {"bonded": "it lies clear of the slab; Al to a spectator's I (×2)", "bonded_on_the_clean_face": "Al to 4 Al and 1 Ta", "bonds_to_the_slab_Å": "none, and the nearest contact is 4.02 Å", "own_bonds_Å": {"Al1–C2": 1.96, "C2–H3": 1.1, "C2–H4": 1.1, "C2–H5": 1.1, "Al1–C6": 1.96, "C6–H7": 1.1, "C6–H8": 1.1, "C6–H9": 1.1}, "bader_charge_e": 0.74, "bader_charges_e": {"Al1": 2.18, "C2": -0.72, "H3": -0.0, "H4": 0.01, "H5": -0.0, "C6": -0.72, "H7": -0.0, "H8": -0.0, "H9": -0.0}, "work_function_eV": {"the_layer_alone": 5.06, "with_it": 4.89}, "wavenumbers_cm-1": "48 94 113 120 123 125 179 210 212 558 601 615 669 697 715 1177 1182 1394 1394 1400 1407 2926 2932 2998 3001 3012 3017", "to_the_nearest_spectators_Å": ["Al1–I(l) 2.70", "Al1–I(l) 2.70", "H7–I(l) 3.28"], "structure_Å": "Al1 0.00 0.00 4.29; C2 -0.04 -1.25 5.79; H3 -0.92 -1.08 6.42; H4 -0.08 -2.30 5.45; H5 0.85 -1.14 6.42; C6 0.05 1.95 4.38; H7 0.06 2.41 3.38; H8 0.96 2.29 4.91; H9 -0.82 2.34 4.93; I(l) -1.99 -0.78 2.64; I(l) 1.94 -0.90 2.63; I(l) 2.82 3.78 2.27"}, "notes": ["Al(CH3)2* is bound differently on the clean face (Al to 4 Al and 1 Ta), so the two faces' values are of unlike states."], "doubts": ["Some of these results are doubtful; see the notes after them."], "notes_on_the_results": {"doubts": ["In rev-vdW-DF2 1 of 5 starts of Al(CH3)2* didn't stay as they were. The lowest of those became Al(CH3)* + CH3*, 0.12 eV above the given state, which may be short-lived."]}, "run_times": ["a search for a fragment's layers with the learned potential PET-MAD (102 atoms): 1,970 s on 16 vCPUs (AMD EPYC).", "anneals by molecular dynamics, and relaxations with a learned potential, and not DFT (92 atoms): 148 s on one shared H100.", "relaxations with a learned potential, and not DFT, 2 runs (92 to 101 atoms): 1 to 2 s each on one shared H100.", "rev-vdW-DF2 relaxation of a slab in our DFT code, 10 runs (92 to 101 atoms): 88 to 662 s each on 16 vCPUs (AMD EPYC, Intel Xeon).", "rev-vdW-DF2 single point on a slab in our DFT code, with a search for lower electronic states, 4 runs (92 to 101 atoms): 44 to 526 s each on 16 vCPUs (AMD EPYC, Intel Xeon).", "a search for a fragment's poses with the learned potential PET-MAD (93 atoms): 493 s on 16 vCPUs (Intel Xeon).", "a search for a fragment's poses among spectators with the learned potential PET-MAD (101 atoms): 526 s on 16 vCPUs (Intel Xeon).", "r²SCAN+rVV10 single point on a slab in our DFT code, with a search for lower electronic states, 2 runs (92 to 101 atoms): 334 to 751 s each on 16 vCPUs (Intel Xeon).", "optB88-vdW single point on a slab in our DFT code, with a search for lower electronic states, 2 runs (92 to 101 atoms): 62 to 165 s each on 16 vCPUs (AMD EPYC, Intel Xeon).", "RPBE single point on a slab in our DFT code, with a search for lower electronic states, 2 runs (92 to 101 atoms): 43 to 66 s each on 16 vCPUs (AMD EPYC, Intel Xeon).", "rev-vdW-DF2 force constants of an adsorbate by finite differences in our DFT code, 2 runs (101 atoms): 781 to 875 s each on 16 vCPUs (Intel Xeon)."]}